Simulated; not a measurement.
{"material": "Cmcm FeAl₆(100) on Pnma Pt₂Ge₃(100)", "family": "joints between two conductors", "design": {"substrate": "Pt2Ge3", "film": "FeAl6", "fit": 1}, "method": "One abrupt interface between two stoichiometric slabs in vacuum, at 0 K, with the film strained to the substrate. Indices are on the axes of each space group's standard setting. Each crystal was relaxed beforehand in r²SCAN+rVV10 in VASP. The learned potential PET-MAD ranked its faces and endings, and with D3 chose the arrangement, and but for magnetic metals and some other magnets set the film's thinning and inner displacements and each slab's far face, which DFT holds as they are. r²SCAN+rVV10 in our DFT code (PAW, 480 eV, dipole correction) relaxed up to 6 Å on each side of the interface, and the same atoms of each slab alone, for up to three pairs of endings. The values are those of the pair with the highest work of separation less the cost of its two cuts, which is the potential's less what the bare slabs gain in DFT.", "check_against_measurements": {"summary": "The works were compared with published values for 30 pairs. The 6 pairs of solid elements, whose values rest on estimated surface energies, were 0.27 J/m² off (root mean square), but the 24 of a metal on a carbide, nitride or boride, mostly measured as liquid drops and then raised by 28% (the median by which the solid metals' calculated surface energies exceed their liquids' measured surface tensions), were 1.3 J/m² too high on average, and their differences hardly beat predicting none (1.15 against 1.26 J/m²). The work functions of 41 faces, nearly all of elements, were 0.31 eV off, and 0.11 eV too low on average. Works between other compounds, and the distance, are unchecked. About a fifth of the library was added after this comparison: most of its magnets, ordered alloys and semimetals, every crystal of over 24 atoms, and those with Pr, Nd or a noble gas.", "properties": {"work of separation": {"bar": "missed, with an error in a change of 1.18 J/m², against a bar of 0.45 and 1.44 for predicting no change", "least_change_taken_as_resolved": "1.45 J/m²"}, "contact potential": {"bar": "missed, with an error in a change of 0.41 eV, against a bar of 0.30 and 0.82 for predicting no change", "least_change_taken_as_resolved": "0.45 eV"}}}, "warnings": ["Nothing tests how far the two crystals would react in time, or whether this interface could be grown. Other faces, endings or oxygen contents can give very different values."], "caution": "Some of these results are doubtful; see the notes after them.", "substrate": {"formula": "Pt2Ge3", "space_group": "Pnma", "lattice_lengths_A": [16.372, 3.434, 6.205], "face": "(100)", "cells_in_the_ending": 1, "outer_planes_before_relaxing": "Pt, Ge at 1.0 Å, Ge at 1.6 Å, Pt at 2.6 Å", "on_the_relaxed_bare_face": "each element's outermost atom lies at a depth of 0.0 Å for Pt and 0.6 Å for Ge", "bare_work_function_eV": 4.69}, "film": {"formula": "FeAl6", "space_group": "Cmcm", "lattice_lengths_A": [7.368, 6.39, 8.665], "face": "(100)", "cells_in_the_ending": 1, "outer_planes_before_relaxing": "Al₄, Fe₂Al₄ at 1.3 Å, Al₄ at 2.7 Å", "on_the_relaxed_bare_face": "each element's outermost atom lies at a depth of 0.0 Å for Al and 1.3 Å for Fe", "note": "The lattice lengths are the unstrained crystal's, and the bare levels the strained film's.", "bare_work_function_eV": 3.97}, "fit": "2 cells of FeAl₆(100) on 5 of Pt₂Ge₃(100), with [010] along [001], in 106.5 Å² and 212 atoms; the film is strained by −0.9% and −2.9% in the plane and +1.1% along its normal", "values": {"work_of_separation_J_per_m2": 3.13, "shortest_distance_across_A": 2.4, "contact_potential_eV": -0.72}, "standard_errors": {}, "definitions": {"work_of_separation_J_per_m2": "The energy to part the interface into two relaxed slabs, with the film still strained.", "shortest_distance_across_A": "The shortest distance between an atom of the substrate and one of the film.", "contact_potential_eV": "The film's work function less the substrate's, on the bare faces that join."}, "search": ["the learned potential PET-MAD, with D3's dispersion, relaxed 32 placings of 2 pairs of endings, and has a work of separation of 3.24 J/m² for this one", "Pt₂Ge₃ ends, before relaxing and in one cell of its face, in Pt, Ge at 1.0 Å, Ge at 1.6 Å, Pt at 2.6 Å", "FeAl₆ ends, before relaxing and in one cell of its face, in Al₄, Fe₂Al₄ at 1.3 Å, Al₄ at 2.7 Å"], "other_endings": ["in the same DFT with Pt₂Ge₃ ending in Ge, Ge at 0.7 Å, Pt₂ at 1.8 Å, Ge at 3.0 Å, which ranks 1.36 J/m² behind: contact potential −0.85 eV and work of separation 1.77 J/m², with a bare work function of 4.83 eV for Pt₂Ge₃ and Al–Ge nearest across (its joined cell's furthest atom, of Al, moved 0.51 Å)"], "bonding": "shortest distance across 2.40 Å (Al–Pt, the film's atom first); contacts within 1.17 times their covalent radii and 0.7 Å of both atoms' shortest: Al–Pt 19.7 per nm² at 2.40–2.75 Å, Al–Ge 8.4 per nm² at 2.52–2.80 Å", "structure": {"cell_A": [[0.0, 6.205, 0.0], [-17.17, 0.0, 0.0], [0.0, 0.0, 44.8]], "symbols": "Ge Ge Pt Pt Ge Ge Pt Ge Ge Pt Ge Ge Pt Pt Ge Ge Pt Ge Ge Pt Ge Ge Pt Pt Ge Ge Pt Ge Ge Pt Ge Ge Pt Pt Ge Ge Pt Ge Ge Pt Ge Ge Pt Pt Ge Ge Pt Ge Ge Pt Ge Ge Pt Pt Ge Ge Pt Ge Ge Pt Ge Ge Pt Pt Ge Ge Pt Ge Ge Pt Ge Ge Pt Pt Ge Ge Pt Ge Ge Pt Ge Ge Pt Pt Ge Ge Pt Ge Ge Pt Ge Ge Pt Pt Ge Ge Pt Ge Ge Pt Al Al Al Al Fe Fe Al Al Al Al Al Al Al Al Al Al Al Al Fe Fe Al Al Al Al Al Al Al Al Al Al Al Al Fe Fe Al Al Al Al Al Al Al Al Al Al Al Al Fe Fe Al Al Al Al Al Al Al Al Al Al Al Al Fe Fe Al Al Al Al Al Al Al Al Al Al Al Al Fe Fe Al Al Al Al Al Al Al Al Al Al Al Al Fe Fe Al Al Al Al Al Al Al Al Al Al Al Al Fe Fe Al Al Al Al Al Al Al Al", "substrate_atoms": 100, "positions_from_the_learned_potential_A": [[-11.16, 0.49, 7.25], [-12.87, 3.52, 7.91], [-12.87, 1.18, 9.0], [-11.16, 4.95, 9.13], [-11.16, 2.7, 10.19], [-12.87, 5.65, 10.89], [-12.88, 1.81, 11.88], [-12.88, 4.09, 12.86], [-11.16, 0.99, 13.47], [-11.16, 4.91, 14.47], [-11.16, 2.55, 15.42], [-12.88, 5.82, 16.1], [-12.88, 1.89, 17.15], [-11.2, 4.32, 17.35], [-11.18, 0.38, 18.34], [-12.8, 3.64, 19.18], [-12.6, 1.3, 20.17], [-12.56, 5.16, 21.25], [-10.94, 2.14, 21.85], [-10.49, 4.43, 22.8], [-7.72, 0.49, 7.25], [-9.44, 3.52, 7.91], [-9.44, 1.18, 9.0], [-7.72, 4.95, 9.13], [-7.72, 2.7, 10.19], [-9.44, 5.65, 10.89], [-9.44, 1.81, 11.88], [-9.44, 4.09, 12.86], [-7.73, 0.99, 13.47], [-7.73, 4.91, 14.47], [-7.73, 2.55, 15.42], [-9.44, 5.82, 16.1], [-9.44, 1.89, 17.15], [-7.73, 4.35, 17.33], [-7.73, 0.44, 18.42], [-9.46, 3.7, 19.02], [-9.56, 1.36, 19.93], [-9.28, 5.31, 20.88], [-7.71, 2.24, 21.31], [-7.67, 4.48, 22.58], [-4.29, 0.49, 7.25], [-6.01, 3.52, 7.91], [-6.0, 1.18, 9.0], [-4.29, 4.95, 9.13], [-4.29, 2.7, 10.19], [-6.0, 5.65, 10.89], [-6.01, 1.81, 11.88], [-6.01, 4.09, 12.86], [-4.29, 0.99, 13.47], [-4.29, 4.91, 14.47], [-4.29, 2.55, 15.42], [-6.01, 5.82, 16.1], [-6.01, 1.89, 17.15], [-4.27, 4.31, 17.33], [-4.28, 0.37, 18.3], [-6.0, 3.71, 19.02], [-5.89, 1.38, 19.91], [-6.1, 5.32, 20.86], [-4.54, 2.18, 21.82], [-4.83, 4.49, 22.79], [-0.85, 0.49, 7.25], [-2.57, 3.52, 7.91], [-2.57, 1.18, 9.0], [-0.85, 4.95, 9.13], [-0.85, 2.7, 10.19], [-2.57, 5.65, 10.89], [-2.58, 1.81, 11.88], [-2.58, 4.09, 12.86], [-0.86, 0.99, 13.47], [-0.86, 4.91, 14.47], [-0.86, 2.55, 15.42], [-2.58, 5.82, 16.1], [-2.58, 1.89, 17.15], [-0.91, 4.33, 17.47], [-0.92, 0.39, 18.58], [-2.67, 3.63, 19.15], [-2.89, 1.28, 20.12], [-2.86, 5.15, 21.18], [-1.04, 2.06, 21.53], [-1.01, 4.24, 22.78], [-14.59, 0.49, 7.25], [-16.31, 3.52, 7.91], [-16.31, 1.18, 9.0], [-14.59, 4.95, 9.13], [-14.59, 2.7, 10.19], [-16.31, 5.65, 10.89], [-16.31, 1.81, 11.88], [-16.31, 4.09, 12.86], [-14.59, 0.99, 13.47], [-14.59, 4.91, 14.47], [-14.59, 2.55, 15.42], [-16.31, 5.82, 16.1], [-16.31, 1.89, 17.15], [-14.53, 4.34, 17.47], [-14.52, 0.4, 18.58], [-16.31, 3.55, 19.09], [-16.29, 1.19, 20.17], [-16.2, 4.99, 21.13], [-14.44, 2.09, 21.65], [-14.44, 4.36, 22.86], [-16.37, 5.72, 37.5], [-3.49, 2.22, 37.5], [-5.64, 3.97, 37.55], [-1.34, 3.97, 37.55], [-3.49, 4.23, 36.19], [-16.36, 3.71, 36.18], [-4.74, 0.01, 36.53], [-15.11, 1.73, 36.52], [-0.45, 1.73, 36.52], [-2.23, 0.01, 36.52], [-5.63, 3.97, 34.98], [-1.34, 3.97, 34.98], [-3.48, 2.18, 34.88], [-16.36, 5.76, 34.87], [-16.36, 2.64, 33.97], [-3.49, 5.3, 33.97], [-5.63, 0.86, 33.91], [-1.34, 0.87, 33.9], [-3.49, 1.09, 32.57], [-16.36, 0.65, 32.57], [-4.78, 3.06, 32.57], [-15.08, 4.88, 32.57], [-0.48, 4.87, 32.57], [-2.2, 3.07, 32.57], [-5.63, 0.87, 31.26], [-1.34, 0.87, 31.26], [-3.49, 5.26, 31.21], [-16.36, 2.68, 31.21], [-16.37, 5.79, 30.2], [-3.49, 2.15, 30.2], [-5.63, 3.97, 30.16], [-1.34, 3.97, 30.16], [-3.49, 4.2, 28.88], [-16.36, 3.76, 28.92], [-4.81, 6.15, 28.82], [-15.08, 1.78, 28.86], [-0.48, 1.78, 28.88], [-2.2, 6.18, 28.86], [-5.62, 3.92, 27.46], [-1.37, 3.94, 27.58], [-3.49, 2.19, 27.5], [-16.44, 5.8, 27.54], [-16.38, 2.81, 26.57], [-3.45, 5.25, 26.57], [-5.62, 0.9, 26.32], [-1.32, 0.99, 26.43], [-3.42, 1.07, 25.4], [-16.39, 0.8, 25.31], [-4.23, 3.13, 24.86], [-15.22, 4.95, 25.2], [-0.66, 4.86, 25.21], [-1.75, 2.07, 24.06], [-5.32, 0.7, 23.74], [-17.08, 0.26, 23.09], [-2.92, 5.55, 23.89], [-16.25, 2.83, 23.89], [-7.78, 5.72, 37.5], [-12.07, 2.22, 37.5], [-14.22, 3.97, 37.55], [-9.92, 3.97, 37.55], [-12.07, 4.23, 36.19], [-7.78, 3.71, 36.18], [-13.32, 0.01, 36.53], [-6.52, 1.73, 36.52], [-9.03, 1.73, 36.52], [-10.82, 0.01, 36.52], [-14.22, 3.97, 34.98], [-9.93, 3.97, 34.98], [-12.07, 2.18, 34.88], [-7.78, 5.76, 34.87], [-7.78, 2.64, 33.97], [-12.07, 5.3, 33.97], [-14.22, 0.86, 33.91], [-9.93, 0.87, 33.9], [-12.08, 1.09, 32.57], [-7.78, 0.65, 32.57], [-13.36, 3.06, 32.57], [-6.49, 4.88, 32.57], [-9.06, 4.87, 32.57], [-10.79, 3.07, 32.57], [-14.22, 0.87, 31.26], [-9.93, 0.87, 31.26], [-12.07, 5.26, 31.21], [-7.78, 2.68, 31.21], [-7.78, 5.79, 30.2], [-12.07, 2.15, 30.2], [-14.22, 3.97, 30.16], [-9.93, 3.97, 30.16], [-12.08, 4.19, 28.87], [-7.79, 3.74, 28.84], [-13.35, 6.19, 28.87], [-6.49, 1.77, 28.83], [-9.08, 1.77, 28.82], [-10.75, 6.14, 28.84], [-14.23, 3.98, 27.57], [-9.92, 3.96, 27.47], [-12.06, 2.18, 27.48], [-7.74, 5.73, 27.44], [-7.79, 2.61, 26.48], [-12.11, 5.24, 26.6], [-14.27, 0.9, 26.46], [-9.94, 0.78, 26.34], [-12.17, 1.06, 25.34], [-7.75, 0.49, 25.21], [-13.5, 3.0, 24.96], [-6.37, 4.71, 24.89], [-8.97, 4.69, 24.88], [-10.93, 3.0, 24.89], [-14.33, 0.73, 23.74], [-10.12, 0.61, 23.72], [-12.36, 5.27, 24.03], [-7.76, 2.31, 23.82]], "relaxed_positions_A": [[-11.16, 0.49, 7.25], [-12.87, 3.52, 7.91], [-12.87, 1.18, 9.0], [-11.16, 4.95, 9.13], [-11.16, 2.7, 10.19], [-12.87, 5.65, 10.89], [-12.88, 1.81, 11.88], [-12.88, 4.09, 12.86], [-11.16, 0.99, 13.47], [-11.16, 4.91, 14.47], [-11.16, 2.55, 15.42], [-12.88, 5.82, 16.1], [-12.88, 1.89, 17.15], [-11.2, 4.31, 17.34], [-11.19, 0.37, 18.31], [-12.79, 3.63, 19.18], [-12.58, 1.29, 20.17], [-12.56, 5.18, 21.24], [-10.91, 2.11, 21.85], [-10.47, 4.42, 22.84], [-7.72, 0.49, 7.25], [-9.44, 3.52, 7.91], [-9.44, 1.18, 9.0], [-7.72, 4.95, 9.13], [-7.72, 2.7, 10.19], [-9.44, 5.65, 10.89], [-9.44, 1.81, 11.88], [-9.44, 4.09, 12.86], [-7.73, 0.99, 13.47], [-7.73, 4.91, 14.47], [-7.73, 2.55, 15.42], [-9.44, 5.82, 16.1], [-9.44, 1.89, 17.15], [-7.72, 4.34, 17.33], [-7.73, 0.43, 18.41], [-9.45, 3.7, 19.02], [-9.55, 1.35, 19.93], [-9.29, 5.31, 20.88], [-7.7, 2.28, 21.28], [-7.65, 4.5, 22.57], [-4.29, 0.49, 7.25], [-6.01, 3.52, 7.91], [-6.0, 1.18, 9.0], [-4.29, 4.95, 9.13], [-4.29, 2.7, 10.19], [-6.0, 5.65, 10.89], [-6.01, 1.81, 11.88], [-6.01, 4.09, 12.86], [-4.29, 0.99, 13.47], [-4.29, 4.91, 14.47], [-4.29, 2.55, 15.42], [-6.01, 5.82, 16.1], [-6.01, 1.89, 17.15], [-4.26, 4.3, 17.32], [-4.27, 0.36, 18.28], [-5.99, 3.71, 19.01], [-5.88, 1.37, 19.91], [-6.06, 5.32, 20.86], [-4.56, 2.13, 21.83], [-4.83, 4.49, 22.84], [-0.85, 0.49, 7.25], [-2.57, 3.52, 7.91], [-2.57, 1.18, 9.0], [-0.85, 4.95, 9.13], [-0.85, 2.7, 10.19], [-2.57, 5.65, 10.89], [-2.58, 1.81, 11.88], [-2.58, 4.09, 12.86], [-0.86, 0.99, 13.47], [-0.86, 4.91, 14.47], [-0.86, 2.55, 15.42], [-2.58, 5.82, 16.1], [-2.58, 1.89, 17.15], [-0.91, 4.31, 17.46], [-0.91, 0.38, 18.55], [-2.66, 3.6, 19.15], [-2.88, 1.25, 20.12], [-2.86, 5.14, 21.17], [-1.05, 2.01, 21.55], [-1.01, 4.19, 22.8], [-14.59, 0.49, 7.25], [-16.31, 3.52, 7.91], [-16.31, 1.18, 9.0], [-14.59, 4.95, 9.13], [-14.59, 2.7, 10.19], [-16.31, 5.65, 10.89], [-16.31, 1.81, 11.88], [-16.31, 4.09, 12.86], [-14.59, 0.99, 13.47], [-14.59, 4.91, 14.47], [-14.59, 2.55, 15.42], [-16.31, 5.82, 16.1], [-16.31, 1.89, 17.15], [-14.54, 4.32, 17.46], [-14.54, 0.39, 18.55], [-16.31, 3.52, 19.11], [-16.29, 1.17, 20.17], [-16.22, 4.99, 21.1], [-14.43, 2.07, 21.63], [-14.45, 4.38, 22.88], [-16.38, 5.73, 37.56], [-3.5, 2.23, 37.56], [-5.65, 3.98, 37.61], [-1.36, 3.98, 37.61], [-3.5, 4.24, 36.25], [-16.38, 3.72, 36.24], [-4.76, 0.02, 36.59], [-15.12, 1.74, 36.58], [-0.47, 1.74, 36.58], [-2.25, 0.02, 36.58], [-5.65, 3.98, 35.04], [-1.36, 3.98, 35.04], [-3.5, 2.19, 34.94], [-16.38, 5.77, 34.93], [-16.38, 2.65, 34.03], [-3.5, 5.31, 34.03], [-5.65, 0.87, 33.97], [-1.36, 0.88, 33.96], [-3.51, 1.1, 32.63], [-16.38, 0.66, 32.63], [-4.79, 3.07, 32.63], [-15.09, 4.89, 32.63], [-0.49, 4.88, 32.63], [-2.22, 3.08, 32.63], [-5.65, 0.88, 31.32], [-1.36, 0.88, 31.32], [-3.5, 5.27, 31.27], [-16.38, 2.69, 31.27], [-16.38, 5.8, 30.26], [-3.5, 2.16, 30.26], [-5.65, 3.98, 30.22], [-1.36, 3.98, 30.22], [-3.5, 4.21, 28.96], [-16.37, 3.77, 28.99], [-4.81, 6.16, 28.83], [-15.1, 1.78, 28.89], [-0.49, 1.79, 28.9], [-2.22, 6.19, 28.88], [-5.63, 3.93, 27.5], [-1.37, 3.95, 27.61], [-3.49, 2.24, 27.51], [-16.45, 5.79, 27.55], [-16.4, 2.83, 26.57], [-3.45, 5.23, 26.58], [-5.62, 0.92, 26.35], [-1.33, 1.01, 26.47], [-3.43, 1.07, 25.42], [-16.4, 0.81, 25.31], [-4.15, 3.14, 24.83], [-15.24, 4.95, 25.22], [-0.68, 4.87, 25.23], [-1.69, 2.0, 24.07], [-5.34, 0.69, 23.78], [-17.07, 0.21, 23.08], [-2.89, 5.61, 23.84], [-16.25, 2.83, 23.88], [-7.8, 5.73, 37.56], [-12.09, 2.23, 37.56], [-14.24, 3.98, 37.61], [-9.94, 3.98, 37.61], [-12.09, 4.24, 36.25], [-7.8, 3.72, 36.24], [-13.34, 0.02, 36.59], [-6.54, 1.74, 36.58], [-9.05, 1.74, 36.58], [-10.83, 0.02, 36.58], [-14.23, 3.98, 35.04], [-9.94, 3.98, 35.04], [-12.09, 2.19, 34.94], [-7.79, 5.77, 34.93], [-7.8, 2.65, 34.03], [-12.09, 5.31, 34.03], [-14.23, 0.87, 33.97], [-9.94, 0.88, 33.96], [-12.09, 1.1, 32.63], [-7.79, 0.66, 32.63], [-13.38, 3.07, 32.63], [-6.51, 4.89, 32.63], [-9.08, 4.88, 32.63], [-10.8, 3.08, 32.63], [-14.24, 0.88, 31.32], [-9.94, 0.88, 31.32], [-12.09, 5.27, 31.27], [-7.8, 2.69, 31.27], [-7.8, 5.8, 30.26], [-12.09, 2.16, 30.26], [-14.23, 3.98, 30.22], [-9.94, 3.98, 30.22], [-12.1, 4.2, 28.95], [-7.8, 3.74, 28.92], [-13.37, 6.19, 28.89], [-6.5, 1.78, 28.85], [-9.09, 1.77, 28.84], [-10.79, 6.16, 28.86], [-14.26, 3.99, 27.6], [-9.93, 3.98, 27.5], [-12.08, 2.22, 27.5], [-7.73, 5.71, 27.44], [-7.8, 2.62, 26.49], [-12.13, 5.21, 26.61], [-14.28, 0.91, 26.48], [-9.95, 0.78, 26.38], [-12.18, 1.06, 25.36], [-7.76, 0.51, 25.2], [-13.5, 3.03, 25.02], [-6.37, 4.68, 24.93], [-8.96, 4.69, 24.9], [-10.95, 3.04, 24.96], [-14.31, 0.76, 23.78], [-10.15, 0.62, 23.77], [-12.37, 5.28, 24.03], [-7.79, 2.33, 23.8]], "largest_force_eV_per_A": 0.023}, "notes_on_the_results": {"warnings": ["The joined cell has rearranged, moving an atom of Al in FeAl₆ by 1.8 Å, and another search could end elsewhere."]}, "run_times": ["structure search with the learned potential PET-MAD and D3 (212 atoms): 402 s on 16 vCPUs (AMD EPYC).", "r²SCAN+rVV10 relaxation of a slab in our DFT code, 5 runs (100 to 212 atoms): 302 to 2,018 s each on 16 vCPUs (Intel Xeon).", "r²SCAN+rVV10 single point of a slab in our DFT code, 2 runs (212 atoms): 239 to 338 s each on 60 vCPUs (AMD EPYC, Intel Xeon).", "r²SCAN+rVV10 single point of a slab in our DFT code, 3 runs (100 to 112 atoms): 53 to 203 s each on 16 vCPUs (AMD EPYC, Intel Xeon)."]}